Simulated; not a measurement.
{"formula": "Ba4PdBi8", "space_group": "Pmm2", "property": "Bader charges", "method": {"name": "r²SCAN+rVV10, with Bader's analysis of the density", "program": "our DFT code", "known_error": "In our tests on over 100 crystals, our DFT code's and VASP's mean charges of an element differed by 0.01 e in the median, and by about 0.3 e at most, in perchlorates, where our DFT code's match a calculation with all the electrons."}, "notes": ["Sites are numbered by element in the order of the structure's list, and are given only where an element's atoms differ by 0.05 e or more.", "A Bader charge is not an oxidation state: in a salt it's usually smaller, and in an alloy it also counts how the atoms share the space.", "Our own script averages the atoms' charges, and gives any maximum of the density on a bond between two like atoms of a non-metal or metalloid to those atoms.", "Electrons between the atoms, as in an electride, count as an atom's unless the density has a maximum there.", "The values leave out spin–orbit coupling."], "structure": {"cell": {"a": 4.764, "b": 5.046, "c": 18.794}, "sites": [["Ba", "1a", 0, 0, 0], ["Ba", "1b", 0, 0.5, 0.4908], ["Ba", "1c", 0.5, 0, 0.205], ["Ba", "1d", 0.5, 0.5, 0.7016], ["Pd", "1a", 0, 0, 0.7871], ["Bi", "1a", 0, 0, 0.3536], ["Bi", "1a", 0, 0, 0.6399], ["Bi", "1b", 0, 0.5, 0.1567], ["Bi", "1b", 0, 0.5, 0.8568], ["Bi", "1c", 0.5, 0, 0.5327], ["Bi", "1c", 0.5, 0, 0.8557], ["Bi", "1d", 0.5, 0.5, 0.0486], ["Bi", "1d", 0.5, 0.5, 0.3425]], "relaxed_in": "r²SCAN+rVV10", "starting_structure": "a calculated one from the Alexandria database"}, "values": {"mean_charges_e": {"Ba": 1.23, "Pd": -0.62, "Bi": -0.54}, "charges_of_unlike_sites_e": {"Ba1": 1.23, "Ba2": 1.19, "Ba3": 1.21, "Ba4": 1.28, "Bi1": -0.56, "Bi2": -0.68, "Bi3": -0.64, "Bi4": -0.32, "Bi5": -0.56, "Bi6": -0.23, "Bi7": -0.73, "Bi8": -0.58}, "mean_basin_volumes_Å3": {"Ba": 28.5, "Pd": 23.2, "Bi": 39.3}}, "ground_state": {"method": "r²SCAN+rVV10", "program": "our DFT code", "energy_above_hull_meV_per_atom": 31, "magnetic_order": "none"}, "run_times": {"this_property": ["Our DFT code, r²SCAN+rVV10 single point with Bader charges (13 atoms, 196 k-points): 22 s on 16 vCPUs (AMD EPYC)."]}}